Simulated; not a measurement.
{"formula": "CaYCu", "space_group": "I4mm", "property": "optical response and colour of a metal", "method": {"name": "r²SCAN", "program": "dft", "known_error": "In our tests on 21 metals, its reflectance near 633 nm missed the measured one by 4 percentage points in the median, but by 19 to 28 in copper, TiN and AuAl₂, and in an earlier test by 38 in VN."}, "notes": ["The spectrum is that of independent particles, without local fields or spin–orbit coupling. The free electrons' damping isn't calculated, but taken as 0.1 eV. The transitions between bands are smeared by 0.1 eV, and their lifetimes, which would smooth peaks and dips, are left out.", "A reflectance is a flat surface's at normal incidence, and the colour is that of its mirror reflection in daylight. They and ε are means over polarisations. The film is free-standing and has that mean ε, and the sunlight is AM1.5G. The sphere is far smaller than the wavelength, and a value for a range is a mean over photon energy.", "r²SCAN puts the filled d bands of Cu too high, so any transitions from them begin too low, in a true metal by some tenths of an eV. These are the figures of the magnetic order that is given, and can change much with that order. The plasma energy and colour can be far off if the moments are false.", "The lowest plasmon is taken as the first energy at which ε₁ rises through zero with an ε₂ under 2, or under 5 if that zero is sharp. The strongest peak of energy loss can lie far higher. Over 8 eV ε₁ often grazes zero, so the plasmon can be many eV wide, and another zero could have counted. Its energy hasn't been tested against measurement."], "caution": "The crystal's structure or ground state is in some doubt; see the notes after the results.", "structure": {"cell": {"a": 3.529, "c": 12.957}, "sites": [["Ca", "2a", 0, 0, 0], ["Y", "2a", 0, 0, 0.2623], ["Cu", "2a", 0, 0, 0.648]], "relaxed_in": "r²SCAN", "starting_structure": "a calculated one from the Alexandria database"}, "values": {"unscreened_plasma_energy_of_free_electrons_eV": 3.63, "polarisation_of_plasmon_and_onset": "none, as they are those of the mean ε", "lowest_plasmon_eV": 10.96, "interband_onset_eV": null, "reflectance_percent": {"450 nm": 46, "550 nm": 59, "633 nm": 60, "650 nm": 61}, "permittivity_at_633_nm": {"ε1": -7.3, "ε2": 12}, "interband_ε2": {"0.5 eV": 47, "0.75 eV": 30, "1 eV": 27, "1.25 eV": 25, "1.5 eV": 18, "2 eV": 11, "3 eV": 4.5, "5 eV": 4.8}, "plasmonic_quality_−ε1/ε2_at_633_nm": 0.62, "colour_CIELAB": {"L*": 81, "a*": -3, "b*": 11, "C*": 12}, "sunlight_absorbed_by_an_opaque_piece_percent": 41, "daylight_through_a_10_nm_film_percent": 41, "width_of_hyperbolic_range_eV": 0.0, "absorption_of_a_small_sphere_in_water_um2_per_um3": {"400 to 700 nm": 36, "700 to 1350 nm": 6.8}, "mean_interband_ε2_from_800_to_2500_nm": 28}, "ground_state": {"method": "r²SCAN", "program": "dft", "energy_above_hull_meV_per_atom": 107, "magnetic_order": "ferromagnetic", "kind_of_order_is_decided_in_this_method": false}, "notes_on_the_results": {"notes": ["The free electrons' plasma energy is 3.63 eV (3.6 across c and 3.7 along c). The mean ε₁ first rises through zero at 3.78 eV, but with an ε₂ of 4.3 that is too damped to count as a plasmon. With such a loss a zero counts only if its width is under a fifth of its energy, and this one's width is 1.54 eV. The lowest zero that is sharp, or has little loss, is the plasmon at 10.96 eV.", "Up to 8 eV, the mean ε₂ of the transitions between bands has a local peak of 5.9 at 4.4 eV. It is already over 1 at 0.3 eV, the lowest energy that is looked at, so no onset is given. A clear window, in which it stays under 1 just above the plasmon, is looked for only where the plasmon lies under 5 eV.", "At 633 nm, by axis, ε is −8.8 + 12i across c and −4.4 + 11i along c. Depending on the polarisation, it reflects 64% across c and 54% along c, a contrast of 10 points.", "Between 0.5 and 5 eV, a small sphere of it in water absorbs with its most prominent peak at 3.68 eV, where its cross-section for each volume is 59 μm² per μm³ and ε is −0.38 + 4.1i. By 5 eV that cross-section has risen further, to 91. The sphere's plasmon needs ε₁ near −3.5 and a small ε₂.", "From 4.31 eV to 4.89 eV, ε₁ is negative for one polarisation and positive for another, and that is the widest of several such stretches. But to count as hyperbolic it has to be larger in size than ε₂ in both, and no such range is 0.05 eV wide. Within that stretch it comes nearest at 4.57 eV, where ε is −0.90 + 5.9i across c and 0.91 + 5.7i along c.", "The remaining notes are on the crystal's structure and ground state.", "The magnetic order is undecided, since the lowest states are too close to rank with confidence. DFT often gives a metal weak moments that the real one lacks, so this one's may not be real."]}, "run_times": {"this_property": ["r²SCAN single point with independent-particle optics (3 atoms, 2,700 k-points, 1,350-point k-mesh for the optics, 54 bands, k·p interpolation between the k-points, spin-polarised): 3.1 min on 4 vCPUs (Intel Xeon)."]}}